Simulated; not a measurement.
{"kind": "a ferroelectric domain wall's energy and its barrier to moving", "material": "CdS", "phase": "wurtzite (P6₃mc), whose non-polar parent has flat hexagonal layers. That phase is assumed, and needn't be the stable one, nor switch in practice", "condition": "a bulk crystal strained across its polar axis, by +3% in both directions, with c relaxed, as in a film", "wall": "180° wall on (10-10), the zigzag inversion boundary IDB*", "method": "Plane-wave PAW DFT at 0 K, with no applied field and no zero-point energy, in our DFT code, whose builds are named with the runs below. The main method is r²SCAN+rVV10, on whose forces the structures were relaxed. The periodic cell has 36 sites and two walls, and is 33 Å long. Its first two vectors are the single domain's, and its third was free, under that domain's own stress, so that the energies are enthalpies. The two domains were joined at a plane and relaxed, from 3 starts. The learned potential PET-MAD then relaxed 15 shaken or shifted copies of one wall, and found no other low form that passed our tests. The step is a climbing elastic band of 7 images, on which one wall moves by 3.70 Å to its next like place, everywhere at once. PET-MAD relaxed 4 starting paths, and DFT 1 of them, with steps that the potential proposed. All that was done again in r²SCAN and PBEsol, each from its own relaxed crystal. The values in LDA and HSE06 are single points on the main method's structures, stretched to each one's own lattice, which tend to agree better than separate relaxations would. Our DFT code's energies are on a 3×5×1 k-mesh through Γ, where the relaxations had it shifted, at a cutoff of 390 eV (300 in HSE06). Its search for lower electronic states was on for each of those points, which were closed shells, without spin. A real wall moves far more easily, by small nuclei and with the help of heat.", "numerical_checks": "In a few early wurtzites and PbTiO₃, VASP's wall energies and barriers on the same structures lay within 3% of these. In 19 walls a search three times as wide changed no energy by over 0.1%, and lowered no barrier by over 3.4 mJ/m² (7%). In short cells of 17 wurtzites and PbTiO₃ the RPA's wall energies lay 3 to 14% over r²SCAN's, and its barriers within 9%. In AgI, CuI and CuBr its energies were 25 to 290% higher, and its barriers up to 41%. In nine fluorites its energies lay within 3%, but for the Pbca wall's, which were about 10 mJ/m² (35 to 71%) lower, and its barriers were up to 54% higher. In longer cells GaN's values moved by under 1%, and the energy and barrier of PbTiO₃'s 90° wall by 1.5 and 11%.", "series": ["The 180° wall on (10-10), the zigzag inversion boundary IDB*, in bulk CdS that is strained across its polar axis, changing the biaxial strain"], "lab_check": "No measured barrier or binding energy was found, nor any directly measured wall energy, so those are unchecked. The main method met five of six marks on walls' structure and gap, which were set beforehand. At GaN's (10-10) wall one domain's Ga layers lie 7.5 pm along c from the other's N layers, against a measured 8 ± 1 (7% less), and the wall expands by 4.7 pm, against 0 ± 4, which is the miss (1.7% of the planes' spacing; Labat et al., doi:10.1021/acsnano.5b03857). That plane is lower than (11-20), as is seen. The gap there is unchanged within 0.4%, where luminescence suggests a fall of 0.55% (arXiv:1607.04036). That met its mark only barely, so small changes of a gap shouldn't be trusted. In GaN with 31% Sc, the steps between facing columns are 2% larger for the metals, and 15% smaller for N, than those imaged in a film that its authors modelled at that share (arXiv:2312.08645).", "wall_energy_mJ_per_m2": {"r²SCAN+rVV10": 89.4, "r²SCAN": 79.3, "PBEsol": 79.3, "LDA": 94.7, "HSE06": 73.2}, "barrier_to_one_step_mJ_per_m2": {"r²SCAN+rVV10": 120.0, "r²SCAN": 121.4, "PBEsol": 131.1, "LDA": 141.3, "HSE06": 126.5}, "agreement": "The methods agree on the sign of the wall's energy, and span 23% of the largest value. The methods agree on the sign of the barrier, and span 15% of the largest value.", "frame": "The wall lies in the xy plane, with the domain A above it and B below, and a step moves it upwards, so that B grows. From the non-polar parent, A's cations are shifted against its anions towards +x, and B's towards −x, and at a 90° wall both towards +z as well. A row is a line of atoms along x.", "in_r²SCAN+rVV10": {"single_domain": {"lattice_Å": {"a": 4.268, "c": 6.525}, "tensile_stress_GPa": {"a": 2.6, "c": 0.0}, "change_of_polarisation_as_the_wall_passes_by_Berry_phases_µC_per_cm2": 93.7}, "expansion_across_the_wall_pm": 9, "offset_of_A's_cation_lattice_from_B's_along_x_and_y_pm": [92, 0], "rows_across_the_wall": {"columns": "element, height above the wall (Å), shift along x (Å) from the middle of its three anions in the basal plane and the two along c", "rows": ["Cd -6.2 -0.703", "Cd -4.9 -0.710", "Cd -2.5 -0.683", "Cd -1.2 -0.598", "Cd 1.2 0.599", "Cd 2.5 0.682", "Cd 4.9 0.711", "Cd 6.2 0.702", "Cd 8.6 0.705"]}, "bonds_and_charges": {"about": "An ion's neighbours are the counter-ions within 1.27 times the mean of its three shortest bonds.", "in_a_domain": {"Cd": {"ions_by_number_of_neighbours": {"4": 2}, "shortest_mean_longest_bond_Å": [2.558, 2.562, 2.564], "least_and_most_Bader_charge": [0.95, 0.95]}, "S": {"least_and_most_Bader_charge": [-0.95, -0.95]}}, "within_2.9_Å_of_the_wall": {"Cd": {"ions_by_number_of_neighbours": {"4": 4}, "shortest_mean_longest_bond_Å": [2.547, 2.564, 2.596], "least_and_most_Bader_charge": [0.95, 0.95]}, "S": {"least_and_most_Bader_charge": [-0.96, -0.94]}}, "the_same_at_the_top_of_the_step": {"Cd": {"ions_by_number_of_neighbours": {"4": 3}, "shortest_mean_longest_bond_Å": [2.522, 2.603, 3.153], "least_and_most_Bader_charge": [0.95, 0.97]}, "S": {"least_and_most_Bader_charge": [-1.0, -0.94]}}}, "step": {"wall's_area_in_the_cell_Å2": 27.8, "images'_energies_meV": [0, 3, 62, 169, 209, 156, 208, 96, 0], "share_of_the_step's_dipole_by_formal_charges": [0.0, 0.01, 0.09, 0.2, 0.31, 0.49, 0.69, 0.88, 1.0], "furthest_move": "Cd, by 0.89 Å", "order": "The cell's 2 moving rows go one after another.", "field_that_would_tilt_every_image_below_the_start_to_first_order_MV_per_cm": 14.0}}, "in_r²SCAN": {"lattice_Å": {"a": 4.288, "c": 6.567}, "tensile_stress_GPa": {"a": 2.6, "c": 0.0}, "change_of_polarisation_as_the_wall_passes_by_Berry_phases_µC_per_cm2": 93.6}, "in_PBEsol": {"lattice_Å": {"a": 4.248, "c": 6.515}, "tensile_stress_GPa": {"a": 2.7, "c": 0.0}, "change_of_polarisation_as_the_wall_passes_by_Berry_phases_µC_per_cm2": 96.1}, "band_edges": {"about": "On the k-mesh, with the potentials lined up in the middles of the domains.", "r²SCAN+rVV10": {"gap_of_a_single_domain_eV": 1.512, "gap_of_the_cell_with_walls_eV": 1.51, "shifts_of_its_valence_and_conduction_edges_eV": [0.01, 0.01]}, "HSE06": {"gap_of_a_single_domain_eV": 2.051, "gap_of_the_cell_with_walls_eV": 2.048, "shifts_of_its_valence_and_conduction_edges_eV": [0.02, 0.01]}}, "structure_in_r²SCAN+rVV10": {"about": "The atoms within 5.5 Å of the plane where the domains were joined, in Å.", "cell": [[6.525, 0.0, 0.0], [0.0, 4.268, 0.0], [0.004, 2.133, 33.441]], "atoms": ["Cd 2.701 0.001 -4.986", "S 0.145 0.001 -4.944", "Cd -0.545 0.000 -2.467", "S 3.418 0.000 -2.523", "Cd 2.711 2.134 -1.325", "S 0.117 2.134 -1.236", "Cd 0.359 2.134 1.341", "S 2.953 2.134 1.253", "Cd 3.614 4.268 2.484", "S -0.349 4.268 2.538", "Cd 0.369 4.269 5.000", "S 2.924 4.269 4.962"]}, "run_times": ["r²SCAN+rVV10 relaxation of the unit cell in our DFT code, with starts or steps proposed by the learned potential PET-MAD, and its Berry phases, 2 runs (4 atoms): 26 to 83 s each on 8 vCPUs (AMD EPYC, Intel Xeon).", "r²SCAN+rVV10 relaxations and elastic bands of a clean wall in our DFT code, with starts or steps proposed by the learned potential PET-MAD (36 atoms): 448 s on 16 vCPUs (AMD EPYC).", "r²SCAN+rVV10 single points in our DFT code, with a search for lower electronic states (36 atoms): 138 s on 16 vCPUs (Intel Xeon).", "LDA relaxation of the unit cell in our DFT code, with starts or steps proposed by the learned potential PET-MAD, and its Berry phases, 2 runs (4 atoms): 25 to 34 s each on 8 vCPUs (AMD EPYC).", "LDA single points in our DFT code, with a search for lower electronic states (36 atoms): 34 s on 16 vCPUs (AMD EPYC).", "HSE06 relaxation of the unit cell in our DFT code, with starts or steps proposed by the learned potential PET-MAD, 2 runs (4 atoms): 28 to 45 s each on 8 vCPUs (AMD EPYC, Intel Xeon).", "HSE06 single points in our DFT code, with a search for lower electronic states (36 atoms): 454 s on 16 vCPUs (AMD EPYC).", "r²SCAN relaxation of the unit cell in our DFT code, with starts or steps proposed by the learned potential PET-MAD, and its Berry phases, 2 runs (4 atoms): 71 to 82 s each on 8 vCPUs (Intel Xeon).", "r²SCAN relaxations and elastic bands of a clean wall in our DFT code, with starts or steps proposed by the learned potential PET-MAD (36 atoms): 1,309 s on 16 vCPUs (Intel Xeon).", "r²SCAN single points in our DFT code, with a search for lower electronic states (36 atoms): 67 s on 16 vCPUs (Intel Xeon).", "PBEsol relaxation of the unit cell in our DFT code, with starts or steps proposed by the learned potential PET-MAD, and its Berry phases, 2 runs (4 atoms): 18 to 21 s each on 8 vCPUs (AMD EPYC).", "PBEsol relaxations and elastic bands of a clean wall in our DFT code, with starts or steps proposed by the learned potential PET-MAD (36 atoms): 372 s on 16 vCPUs (AMD EPYC).", "PBEsol single points in our DFT code, with a search for lower electronic states (36 atoms): 23 s on 16 vCPUs (AMD EPYC)."]}